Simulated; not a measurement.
{"formula": "FeIn3Ti2O10", "space_group": "P2_1", "property": "surface energy and band edges", "of": {"face": "(1 0 0)", "termination": "O, with O at 0.27 Å and 2 O at 0.40 Å beneath it as cut"}, "method": {"name": "r²SCAN+U (U = 2.5 eV on Fe and 1.4 eV on Ti) on a slab, with HSE06 for the band edges that are marked so", "program": "dft", "known_error": "Magnets with a gap are untested, and on ten faces of other crystals ionisation energies were on average 0.8 eV too low in r²SCAN and 0.4 eV off in HSE06, and up to 1.7 and 1.1 too low. No slab in those tests had a U."}, "notes": ["The slab was started in the crystal's magnetic order, and no other was tried at the face.", "The band edges are the crystal's own, and leave out the face's states in the gap.", "The moments are sizes, for each element's outermost atoms, however deep those lie. Each is within a sphere whose radius is about 0.4 of its atom's shortest bond, so a change in that bond at the face changes the value by that alone.", "The cut breaks 9.2 In–O (2.19 to 2.24 Å) and 6.2 Ti–O (1.84 to 1.95 Å) bonds per nm², for the two new faces together.", "With a U, the d or f electrons at a face may have several states, and no other was sought.", "The slab is bare and stoichiometric. A learned potential (PET-OMat) chose its cut and starting positions, from which r²SCAN+U relaxed it, with its middle held. A reconstruction may have been missed.", "The remaining notes are on the crystal's structure and ground state.", "In our tests on oxides, the gap in r²SCAN with a U missed measured ones by 0.5 eV on average, and was about as often too wide as too narrow.", "r²SCAN+U can choose the wrong magnetic order, or give one to a crystal that really has none."], "structure": {"cell": {"a": 5.925, "b": 10.119, "c": 6.411, "beta": 107.94}, "sites": [["Fe", "2a", 0.1901, 0, 0.493], ["In", "2a", 0.2289, 0.823, 0.9968], ["In", "2a", 0.2489, 0.153, 0.0027], ["In", "2a", 0.2712, 0.4882, 0.005], ["Ti", "2a", 0.2572, 0.6575, 0.5006], ["Ti", "2a", 0.303, 0.3101, 0.5093], ["O", "2a", 0.0531, 0.1985, 0.5031], ["O", "2a", 0.1061, 0.9881, 0.1641], ["O", "2a", 0.1411, 0.6559, 0.1689], ["O", "2a", 0.1431, 0.4727, 0.5005], ["O", "2a", 0.168, 0.32, 0.1714], ["O", "2a", 0.3359, 0.9888, 0.8323], ["O", "2a", 0.3601, 0.6562, 0.8321], ["O", "2a", 0.374, 0.8381, 0.4965], ["O", "2a", 0.3886, 0.3202, 0.8311], ["O", "2a", 0.4372, 0.1208, 0.494]], "relaxed_in": "r²SCAN+U (U = 2.5 eV on Fe and 1.4 eV on Ti)", "starting_structure": "a calculated one from the Materials Project", "slab": {"atoms": 192, "thickness_A": 16.9, "surface_cell": {"a": 10.12, "b": 12.82, "gamma": 90.0}}}, "values": {"surface_energy_J_per_m2": 1.21, "ionisation_energy_eV": 6.68, "electron_affinity_eV": 4.09, "ionisation_energy_hse06_eV": 7.37, "electron_affinity_hse06_eV": 3.81, "gap_at_face_eV": 2.46, "empty_surface_states_below_conduction_bottom_eV": 0.13, "tensile_surface_stress_averaged_over_directions_N_per_m": 2.8, "outer_atoms_move_out_from_slab_middle_A": {"O": 0.2}, "moment_within_spheres_of_topmost_atoms_μB": {"Fe": 3.87}, "their_moment_within_spheres_in_the_crystal_μB": {"Fe": 3.92}}, "ground_state": {"method": "r²SCAN+U", "program": "dft", "energy_above_hull_meV_per_atom": 11, "magnetic_order": "antiferromagnetic"}, "notes_on_the_results": {"notes": ["Another cut of this face gives 1.14 J/m²."]}, "run_times": {"this_property": ["The learned potential PET-OMat, first guess at the structure, which DFT may not use (64 atoms): 8 s on 4 vCPUs (Intel Xeon).", "The learned potential PET-OMat, screening and relaxations of candidate slabs, 7 runs: from 8 s (at most 96 atoms) to 14 min (at most 200 atoms, 11 faces) on 16 vCPUs, summing to 24 min.", "r²SCAN+U relaxation in a fixed cell, 8 runs (spin-polarised, cell with vacuum): from 2.4 min (192 atoms, 2 k-points, 7 steps) to 12 min (320 atoms, 2 k-points, 8 steps) on 16 vCPUs, summing to 48 min.", "r²SCAN+U single point, 19 runs (spin-polarised): from 31 s (64 atoms, 28 k-points) to 19 min (320 atoms, 4 k-points, cell with vacuum) on 16 vCPUs, summing to 1.8 h.", "r²SCAN+U single point, 2 runs (spin-polarised, cell with vacuum): 43 min (192 atoms, 50 k-points) and 43 min (128 atoms, 60 k-points) on 32 vCPUs (Intel Xeon).", "r²SCAN+U single point with band energies, 2 runs (320 atoms, 4 k-points, bands at 9 k-points, spin-polarised, cell with vacuum): 8.6 to 9.0 min each on 32 vCPUs (AMD EPYC).", "r²SCAN+U single point with band energies, 3 runs (spin-polarised): from 33 s (64 atoms, 12 k-points, bands at 1 k-point) to 13 min (192 atoms, 4 k-points, bands at 12 k-points, cell with vacuum) on 16 vCPUs (Intel Xeon), summing to 25 min.", "HSE06 single point with band energies (64 atoms, 8 k-points, bands at 2 k-points, spin-polarised): 98 s on 32 vCPUs (AMD EPYC).", "HSE06 single point, 2 runs (128 atoms, 2 k-points, spin-polarised, cell with vacuum): 6.7 to 10 min each on 16 vCPUs (Intel Xeon).", "Together these used 114 vCPU-hours.", "These runs were for 7 cuts of its faces together."]}}